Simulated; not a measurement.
{"formula": "Ag2BeGeS4", "space_group": "I-4", "property": "point defect", "of": {"defect": "Be on Ge's site"}, "method": {"name": "HSE06 supercell at one k-point, with the atoms held where r²SCAN left them after a search in PBEsol, and corrected for its size", "program": "VASP 6.6.1, with our DFT code for the band gap and the permittivities, and pydefect 0.10.1 for the correction", "known_error": "This sort of defect wasn't checked systematically, but donors' levels deeper than 0.1 eV were 0.3 eV from measured ones on average, and anion vacancies' 0.5 eV."}, "notes": ["Charges from +4 to −2 were calculated, in a supercell of 48 atoms whose images lie 10.2 Å apart. There, at one mean-value k-point, away from Γ, VASP relaxed 20 defect structures with PBEsol, and then, with r²SCAN, the best at each charge that the defect held. A relaxation stops, often at its first step in the second functional, once it is predicted to gain under 4 meV more in the first or 8 meV in the second, and that gain is counted. One that runs out of steps may have up to 50 meV left. The size correction (after Kumagai and Oba) uses a static permittivity of 8.9 to 9.1 by axis.", "This Be has no valence electron left to give once the defect's charge is −2, so at 0 the further holes are on the host's atoms, some of which may have formed a new bond. Only the nearest neighbours are listed, so longer bonds may be left out.", "The remaining notes are on the crystal's structure and ground state.", "r²SCAN puts Cu's and Ag's filled d levels too high, so such a compound's gap is typically 0.6 to 1.1 eV too narrow, and can close."], "caution": "Some of these results are doubtful; see the notes after them.", "structure": {"cell": {"a": 5.67, "c": 9.837}, "sites": [["Ag", "2a", 0, 0, 0], ["Ag", "2c", 0, 0.5, 0.25], ["Be", "2b", 0, 0, 0.5], ["Ge", "2d", 0, 0.5, 0.75], ["S", "8g", 0.194, 0.2426, 0.6193]], "relaxed_in": "r²SCAN", "starting_structure": "a calculated one, made by putting other elements into a structure from the Materials Project or the Crystallography Open Database and relaxing it with the learned potential PET-OMat"}, "values": {"host_band_gap_eV": 2.66, "stable_charges": [1, 0, -1, -2], "transition_levels": [{"charges": "+1/0", "above_valence_band_eV": 0.2, "below_conduction_band_eV": 2.46}, {"charges": "0/-1", "above_valence_band_eV": 0.93, "below_conduction_band_eV": 1.73}, {"charges": "-1/-2", "above_valence_band_eV": 0.93, "below_conduction_band_eV": 1.73}]}, "ground_state": {"method": "r²SCAN", "program": "our DFT code", "energy_above_hull_meV_per_atom": 0, "magnetic_order": "none"}, "notes_on_the_results": {"notes": ["VASP then ran HSE06 on five of the defect's structures and on the perfect cell, with the atoms held. Those are the states that were stable in r²SCAN or might become so, and the hybrid hasn't tested any other charge. The valence-band top is the perfect cell's highest level, moved by r²SCAN's step from its k-point to the true top, and the gap of 2.7 eV is HSE06's by our DFT code.", "As the Fermi level rises through the gap, the defect's charge goes from +1 to 0, then −1, then −2. (+1/0) lies 0.20 eV above the valence-band top and 2.46 eV below the conduction-band bottom. (0/−1) lies 0.93 eV above the valence-band top and 1.73 eV below the conduction-band bottom. (−1/−2) lies 0.93 eV above the valence-band top and 1.73 eV below the conduction-band bottom.", "Counting from the valence-band top, the study from r²SCAN's energies, in the same gap, has (0/−1) at 0.46 eV; (−1/−2) at 1.21 eV. Not all of that study's levels are settled.", "At a charge of −2, it has 4 S at 2.12 Å, where Ge had 4 S at 2.23 Å. At a charge of −1, with one unpaired electron and 37% of the atoms' spin on two S and one Ag, it has 4 S at 2.12 Å, where Ge had 4 S at 2.23 Å. At a charge of 0, it has 4 S at 2.02 to 2.26 Å, where Ge had 4 S at 2.23 Å, and lies 0.4 Å off the site, and one S atom has moved 1.2 Å off its site. At a charge of +1, with one unpaired electron and 39% of the atoms' spin on three S and one Ag, it has 4 S at 2.01 to 2.25 Å, where Ge had 4 S at 2.23 Å, and lies 0.4 Å off the site, and one S atom has moved 1.2 Å off its site.", "At a charge of −2 at least one starting structure didn't settle, or rearranged the whole cell, and is left out.", "The charge −1 is stable by only 0.01 eV, which is within this method's error, so it may not be stable at all. HSE06 often makes so wide a gap too narrow, by a few tenths of an eV or, in the widest, by over 2 eV, so levels may lie further from one edge or both than is given, and one just inside the true gap may be missed."]}, "run_times": {"this_property": ["Our DFT code, r²SCAN single point (8 atoms, 4×4×4 k-mesh): 5 s on 4 vCPUs (AMD EPYC).", "Our DFT code, HSE06 single point with band energies (8 atoms, 4×4×4 k-mesh, bands at 2 k-points): 28 s on 16 vCPUs (AMD EPYC).", "Our DFT code, r²SCAN single point with band energies (8 atoms, 5×5×5 k-mesh, bands at 4 k-points): 7 s on 4 vCPUs (AMD EPYC).", "Our DFT code, r²SCAN DFPT Γ-point phonons, permittivity and Born charges with their ground state (8 atoms, 5×5×5 k-mesh, further k-points of its own for the field's response): 27 s on 16 vCPUs (AMD EPYC).", "pydefect, finite-size charge corrections, 31 runs: 2 to 3 s each on 4 vCPUs, summing to 67 s.", "Its runs, timed or not, include those on the perfect crystal, and the semilocal search for the defect's structures."]}}